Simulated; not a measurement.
{"formula": "KBePO4", "space_group": "Pna2_1", "property": "Seebeck coefficient against doping and temperature", "of": {"carriers": "holes"}, "method": {"name": "Boltzmann equation at a constant relaxation time, on r²SCAN's bands with spin–orbit coupling", "program": "The DFT code and BoltzTraP2 26.3.1", "known_error": "In our only tests with gaps over 1 eV in r²SCAN, on three oxides and TiCoSb, whose gaps reach 2.2 eV, it fell short of all 14 measured coefficients, typically by a third. Our checks add no k-points between the lines that a note describes, so a value can occasionally be off by several times what they show, above all where many bands cross near an edge, as in a supercell."}, "notes": ["Each mass is that of one parabolic band with as many holes and the same conductivity or Seebeck coefficient.", "The values without an axis are for grains of all orientations side by side.", "While one sign of carrier conducts, the coefficient depends on how the relaxation time changes with energy, and not on its length. The second set of values has scattering in proportion to the density of states, which in doped crystals missed measurements by more, nearly always falling short, and sometimes had the wrong sign.", "Doping only moves the Fermi level in the static crystal's bands, which is crude at 10²¹ per cm³. Phonon drag and polarons are left out, and whether the crystal can be so doped or so heated isn't calculated.", "The remaining notes are on the crystal's structure and ground state.", "The gap in r²SCAN is typically 20 to 30% too narrow, by our tests."], "caution": "Some of these results are doubtful; see the notes after them.", "values": {"net_doping_per_cm3": [1e+18, 1e+19, 1e+20, 1e+21], "seebeck_coefficient_microvolt_per_K": {"300 K": [672, 473, 279, 109], "600 K": [760, 562, 364, 175], "900 K": [807, 608, 410, 216]}, "seebeck_coefficient_with_scattering_by_density_of_states_microvolt_per_K": {"300 K": [615, 417, 222, 49], "600 K": [701, 502, 305, 117], "900 K": [757, 559, 361, 170]}, "seebeck_coefficient_by_axis_microvolt_per_K": {"a": {"300 K": [683, 485, 290, 126], "600 K": [777, 579, 381, 192], "900 K": [819, 620, 422, 226]}, "b": {"300 K": [653, 455, 259, 76], "600 K": [718, 520, 322, 124], "900 K": [757, 559, 360, 162]}, "c": {"300 K": [673, 474, 279, 102], "600 K": [766, 568, 371, 185], "900 K": [834, 636, 438, 249]}}, "conductivity_over_relaxation_time_1e18_per_ohm_m_s": {"300 K": [0.0076, 0.075, 0.74, 6.2], "600 K": [0.0051, 0.051, 0.5, 4.4], "900 K": [0.0037, 0.037, 0.36, 3.3]}, "conductivity_over_relaxation_time_by_axis_1e18_per_ohm_m_s": {"a": {"300 K": [0.013, 0.13, 1.3, 11], "600 K": [0.0097, 0.097, 0.96, 8.8], "900 K": [0.0075, 0.075, 0.75, 7.0]}, "b": {"300 K": [0.0079, 0.079, 0.76, 5.5], "600 K": [0.0042, 0.042, 0.41, 3.1], "900 K": [0.0024, 0.024, 0.24, 2.0]}, "c": {"300 K": [0.0021, 0.021, 0.21, 1.8], "600 K": [0.0014, 0.014, 0.14, 1.2], "900 K": [0.0011, 0.011, 0.11, 1.0]}}, "fermi_level_below_the_valence_band_top_eV": {"300 K": [-0.14, -0.08, -0.02, 0.07], "600 K": [-0.35, -0.23, -0.11, 0.03], "900 K": [-0.58, -0.4, -0.22, -0.03]}, "conductivity_mass_in_electron_masses": {"300 K": [3.7, 3.7, 3.8, 4.6], "600 K": [5.5, 5.5, 5.6, 6.4], "900 K": [7.6, 7.6, 7.7, 8.5]}, "seebeck_mass_in_electron_masses": {"300 K": [4.0, 4.0, 4.0, 4.0], "600 K": [3.9, 3.9, 3.9, 3.9], "900 K": [3.8, 3.8, 3.8, 3.7]}, "highest_power_factor_over_relaxation_time_1e10_W_per_m_K2_s": {"300 K": 8.1, "600 K": 13, "900 K": 15}, "doping_at_that_power_factor_per_cm3": {"300 K": 5e+20, "600 K": 9e+20, "900 K": 1e+21}, "seebeck_coefficient_at_that_power_factor_microvolt_per_K": {"300 K": 157, "600 K": 181, "900 K": 216}, "gap_of_these_bands_eV": 6.07}, "structure": {"cell": {"a": 8.342, "b": 8.503, "c": 4.93}, "sites": [["K", "4a", 0.0019, 0.2133, 0], ["Be", "4a", 0.1836, 0.4113, 0.5112], ["P", "4a", 0.191, 0.5813, 0.0126], ["O", "4a", 0.009, 0.5914, 0.0126], ["O", "4a", 0.241, 0.2388, 0.6096], ["O", "4a", 0.2474, 0.043, 0.2255], ["O", "4a", 0.2486, 0.4513, 0.2085]], "relaxed_in": "r²SCAN", "starting_structure": "a measured one from the Crystallography Open Database"}, "ground_state": {"method": "r²SCAN", "program": "dft", "energy_above_hull_meV_per_atom": 0, "magnetic_order": "none"}, "notes_on_the_results": {"notes": ["The bands have a gap of 6.07 eV, against a gap of 6.07 eV without spin–orbit coupling.", "Within 0.3 eV of their top, the valence bands have maxima at Γ (one valley), at the zone-boundary point k = (0, 0, 0.5) (one valley, 0.13 eV lower), at the zone-boundary point k = (0, 0.5, 0) (one valley, in one spin–orbit branch, 0.15 eV lower), at the zone-boundary point k = (0.5, 0, 0) (one valley, in one spin–orbit branch, 0.20 eV lower) and further off at other points. Here k is in the reciprocal axes of the conventional cell. Valleys with a barrier of under 15 meV between them count as one. Where the coupling parts the spins, a valley that is named for a point may lie beside it. Where two bands cross, the interpolation can make the crossing look like a valley.", "The sums count the calculated bands' states within 1.2 eV of the band edges, with BoltzTraP2's limit on the Fermi function's argument (fd._FD_XMAX) set to 60. For the second set, our script finds the mean squared velocity at each energy in bins of 0.005 meV, on up to eight randomly shifted k-meshes.", "BoltzTraP2 interpolated the bands from 287 k-points that symmetry leaves distinct, and misses further points near the edges by about 1 meV. The crystal's lattice planes lie up to 8.5 Å apart, so each k-point near a band edge was put on a line of 16 across the zone, at right angles to those planes. As a check, the sums were repeated with lines of half as many, and with a Fourier series that is smoother from one line to the next, each time with other random shifts. That changes the given tables of Seebeck coefficients and conductivities by 2% or less, with a coefficient's size taken as at least 86 μV/K and at most 500.", "The highest power factor is sought among the dopings of 10¹⁷ to 10²¹ per cm³ that give the coefficient the carriers' own sign, and leave the Fermi level within 0.5 eV of the gap. At 900 K it is still rising at one of those limits."]}, "run_times": {"this_property": ["r²SCAN+SOC single point with band energies, 3 runs (28 atoms, 24 k-points): from 35 s (bands at 4 k-points) to 2.0 min (bands at 68 k-points) on 16 vCPUs (Intel Xeon), summing to 3.8 min.", "r²SCAN+SOC single point with band energies (28 atoms, 24 k-points, bands at 210 k-points): 6.4 min on 16 vCPUs (Intel Xeon).", "BoltzTraP2, band interpolation and Boltzmann transport, 3 runs (28 atoms, 28 bands): from 39 s (161 irreducible k-points) to 41 s (287 irreducible k-points) on 4 vCPUs (AMD EPYC), summing to 2.0 min.", "BoltzTraP2, band interpolation and search for valleys (28 atoms, 28 bands, 83 irreducible k-points): 2 s on 4 vCPUs (AMD EPYC).", "Together these used 2.9 vCPU-hours."]}}